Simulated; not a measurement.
{"formula": "V2O5", "space_group": "Cc", "property": "band gap", "method": {"name": "HSE06, without phonons or spin–orbit coupling, but for the values that name the coupling", "program": "dft", "known_error": "In our tests on 25 oxides of early transition metals to which it gave 2 to 4 eV, HSE06 missed the measured gap, mostly an edge of absorption, by 0.4 eV on average, and was usually too wide."}, "notes": ["Coordinates of k are in the reciprocal axes of the conventional cell."], "caution": "The crystal's structure or ground state is in some doubt; see the notes after the results.", "structure": {"cell": {"a": 7.603, "b": 7.31, "c": 7.568, "beta": 116.41}, "sites": [["V", "4a", 0, 0.1266, 0], ["V", "4a", 0.2024, 0.2708, 0.7061], ["O", "4a", 0.1191, 0.2632, 0.9038], ["O", "4a", 0.1623, -0.0197, 0.1732], ["O", "4a", 0.3306, 0.5039, 0.3222], ["O", "4a", 0.3906, 0.245, 0.6119], ["O", "4a", 0.5167, 0.1575, 0.0203]], "relaxed_in": "r²SCAN", "starting_structure": "a calculated one from the Open Quantum Materials Database"}, "values": {"band_gap_eV": 2.98, "gap_type": "indirect", "valence_top_at": "zone-boundary point k = (0.5, 0.5, −0.5)", "conduction_bottom_at": "Γ", "least_direct_gap_eV": 3.2, "least_direct_gap_at": "Γ", "band_gap_with_spin_orbit_eV": 2.98}, "measured": ["Measured on V2O5 (orthorhombic layered (Pmmn)): optical gap 2.3 eV (single crystal, 300 K, transmission EELS).", "Measured on V2O5 (layered bulk V2O5, Pmmn): optical gap 2.35 eV (optical measurement from earlier literature).", "Measured on V2O5 (orthorhombic, Pmmn): optical gap 2.2 eV (single crystal, optical absorption edge).", "Measured on V2O5 (Pmmn): smallest direct gap 2.3 eV (powder, diffuse reflectance)."], "ground_state": {"method": "r²SCAN", "program": "dft", "energy_above_hull_meV_per_atom": 15, "band_gap_eV": 1.9, "magnetic_order": "none"}, "notes_on_the_results": {"notes": ["Spin–orbit coupling doesn't change the gap in r²SCAN on this structure, and so is taken not to change HSE06's.", "The remaining notes are on the crystal's structure and ground state.", "The crystal lies 15 meV per atom above another structure of this formula, one from our own calculations in space group P4/n."]}, "run_times": {"this_property": ["HSE06 single point with band energies (14 atoms, 63 k-points, bands at 6 k-points): 23 s on 16 vCPUs (AMD EPYC).", "r²SCAN+SOC single point with band energies (14 atoms, 63 k-points, with a search for the band edges over many further k-points): 32 s on 16 vCPUs (AMD EPYC).", "Together these used 15 vCPU-minutes.", "Of these, the runs added for a study of the band edges with spin–orbit coupling (methods run: r²SCAN+SOC) used 8.5 vCPU-minutes.", "A calculation may also rest on runs that weren't added for it."]}}